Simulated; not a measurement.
{"formula": "LiCuVO4", "space_group": "Imma", "property": "effective masses", "method": {"name": "r²SCAN without spin–orbit coupling or phonons, as the bare bands' conductivity masses, averaged over each edge's carriers at 300 K", "program": "The DFT code and BoltzTraP2 26.3.1", "known_error": "We have no test on magnets or on bands as narrow as its electrons' and holes', whose masses depend strongly on the functional, and whose real carriers often hop as small polarons."}, "notes": ["A carrier's mass is the harmonic mean over directions.", "The distance to the next band is the least at one k-point, among the states within 0.1 eV of the edge.", "The masses are averaged over magnetic domains.", "The moments are held in their order, which a real crystal may have lost at 300 K. Another order, even of nearly the same energy, can halve or double a heavy mass.", "Values are capped at 50 mₑ. A heavier mass is only rough, and the interpolation's noise can make it far too light.", "The remaining notes are on the crystal's structure and ground state.", "r²SCAN can choose the wrong magnetic order, or give one to a crystal that really has none."], "caution": "Some of these results are doubtful; see the notes after them.", "values": {"electron_mass_mₑ": 10, "electron_masses_by_direction_mₑ": {"along a": 3.7, "along b": "over 50", "along c": "over 50"}, "electron_density_of_states_mass_mₑ": 14, "effective_density_of_conduction_states_at_300_K_per_cm3": 1.4e+21, "distance_to_the_next_conduction_band_of_its_spin_eV": 0.01, "hole_mass_mₑ": 3.2, "hole_masses_by_direction_mₑ": {"along c": 2.3, "along b": 3.2, "along a": 5.3}, "hole_density_of_states_mass_mₑ": 2.9, "effective_density_of_valence_states_at_300_K_per_cm3": 1.2e+20, "distance_to_the_next_valence_band_of_its_spin_eV": 0.28}, "structure": {"cell": {"a": 5.638, "b": 5.739, "c": 8.764}, "sites": [["Li", "4c", 0.25, 0.25, 0.25], ["Cu", "4a", 0, 0, 0], ["V", "4e", 0, 0.25, 0.6164], ["O", "8h", 0, 0.0137, 0.7269], ["O", "8i", 0.2366, 0.25, -0.001]], "relaxed_in": "r²SCAN", "starting_structure": "a measured one from the Crystallography Open Database"}, "ground_state": {"method": "r²SCAN", "program": "dft", "energy_above_hull_meV_per_atom": 5, "magnetic_order": "antiferromagnetic"}, "notes_on_the_results": {"notes": ["Electrons: 3.74 mₑ along a, 100 along b and 110 along c, with a harmonic mean of 10.5. Their density-of-states mass, with all bands and valleys, is 14.4 mₑ. At the edge's own wavevector, the next band of its spin lies 0.04 eV higher. Among the states within 0.1 eV of the edge, that vertical distance falls to about 0.01 eV.", "HSE06 puts a band edge in another valley, so the masses may differ from these.", "The gap of these bands, 1.08 eV, is well under HSE06's, 3.32, but HSE06 can overstate the gaps of such compounds, so either may be the nearer.", "The magnetic cell is twice as large as the crystal's primitive cell. That folds the bands, so the next band can be the same one, brought from another wavevector.", "The remaining notes are on the crystal's structure and ground state.", "Learned potentials relaxed some other structures of this formula and put them higher, and DFT didn't calculate them, so one may still be lower.", "Without a U, the gap in r²SCAN of a compound with moments on an open d shell can be several times too narrow."]}, "run_times": {"this_property": ["r²SCAN single point with band energies, 5 runs (28 atoms, 192 k-points, spin-polarised): from 44 s (bands at 6 k-points) to 2.7 min (bands at 320 k-points) on 16 vCPUs (AMD EPYC), summing to 8.6 min.", "BoltzTraP2, band interpolation and Boltzmann transport (28 atoms, 10 bands, 305 irreducible k-points): 5 s on 4 vCPUs (AMD EPYC).", "Together these used 2.3 vCPU-hours."]}}